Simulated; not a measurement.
{"formula": "Sm3Au3Sb4", "space_group": "I-43d", "property": "large polarons", "method": {"name": "r²SCAN+rVV10, by Fröhlich's model and Feynman's solution of it, from the band masses, the Born charges and the vibrations at Γ, with the response to a field in r²SCAN", "program": "our DFT code", "known_error": "In our tests on six simple semiconductors and halides, the electrons' coupling lay within 20% of the value that follows from measurements in five (listed by Devreese, arXiv:cond-mat/0004497) and was half of it in CuCl (whose measured phonon we took from memory), and holes, edges of d or f bands and compounds of Pb, Bi or Po weren't tested; none of those tests used our PAW files with 4f in the core."}, "notes": ["Spin–orbit coupling is left out. Where an edge is made of the levels of Au or Sb, other than s levels, it can change that carrier's mass severalfold, and the other values change with the mass.", "With 4f held in the core, the band edges are those of the other electrons, and the real crystal may have a 4f level between them.", "Masses are in electron masses, at the polar phonons' energy from each band edge, and α is the Fröhlich coupling. The model leaves out short-range forces, which can trap a carrier whatever its α.", "Here k is in the reciprocal vectors of the cell that is given.", "The remaining notes are on the crystal's structure and ground state.", "Sm is calculated as trivalent, with its 4f electrons held in the core, so their moment and levels are left out. Its PAW file is pslibrary's, regenerated with an added f projector that was set by agreement with VASP.", "Sm's empty 4f level may really lie below the conduction band, and narrow the gap.", "Without spin–orbit coupling, a narrow gap in r²SCAN+rVV10 of a compound of Sb, Te, Hg or Tl can be too wide as well as too narrow.", "The ground state's values with spin–orbit coupling are our DFT code's without it, plus the changes that VASP finds in r²SCAN, since our DFT code can't add it with our PAW files that hold 4f electrons in the core."], "caution": "Some of these results are doubtful; see the notes after them.", "values": {"electron_frohlich_coupling": 0.154, "electron_polaron_binding_meV": 2.0, "electron_polaron_mass_m_e": 0.27, "hole_frohlich_coupling": 0.343, "hole_polaron_binding_meV": 4.6, "hole_polaron_mass_m_e": 1.2, "mean_longitudinal_polar_phonon_meV": 13}, "structure": {"cell": {"a": 9.947}, "sites": [["Sm", "12a", 0.375, 0, 0.25], ["Au", "12b", 0.875, 0, 0.25], ["Sb", "16c", 0.0866, 0.0866, 0.0866]], "relaxed_in": "r²SCAN+rVV10", "starting_structure": "a calculated one from the Materials Project"}, "ground_state": {"method": "r²SCAN+rVV10", "program": "our DFT code", "energy_above_hull_meV_per_atom": 0, "magnetic_order_without_4f_moments": "none"}, "notes_on_the_results": {"notes": ["ε∞ is 22.83 and ε₀ is 28.9, and 1/ε∞ − 1/ε₀, as a mean over directions, is 0.00925. The longitudinal polar modes that screen most lie between 7 and 16 meV.", "Electrons, at Γ: the conductivity mass is 0.26, and α uses ⟨√m⟩² = 0.26, over 2 bands. Summed over the polar modes, α is 0.15, and with a mean phonon of 13 meV the length √(ħ/2mω) is 33.1 Å. The polaron is bound by 2.0 meV, and its mass is 0.27.", "Holes, at a point near k = (0.29, 0.29, 0): the conductivity mass is 1.1, and α uses ⟨√m⟩² = 1.3. Summed over the polar modes, α is 0.34, and with a mean phonon of 13 meV the length √(ħ/2mω) is 14.9 Å. The polaron is bound by 4.6 meV, and its mass is 1.2. With the band's anisotropy, the coupling is taken to add to the polaron's mass as α = 0.44 would in a round band. By direction and band, the masses run from about 0.68 to 4.9 or more, so one mass stands for them only roughly.", "With so narrow a calculated gap, ε∞ and a light band's mass can be far off, and the polarons' values with them."]}, "run_times": {"this_property": ["Our DFT code, r²SCAN+rVV10 finite-difference Γ-point phonons with their ground state (20 atoms, 4×4×4 k-mesh): 6.1 min on 16 vCPUs (Intel Xeon).", "Our DFT code, r²SCAN DFPT permittivity and Born charges with their ground state (20 atoms, 4×4×4 k-mesh, 8×8×8 k-mesh for the field's response in a reduced basis): 6.1 min on 16 vCPUs (Intel Xeon).", "Our DFT code, r²SCAN+rVV10 single point with band energies, 2 runs (20 atoms, 4×4×4 k-mesh): 49 s (bands at 49 k-points) and 83 s (bands at 92 k-points) on 16 vCPUs (Intel Xeon).", "Our DFT code, r²SCAN+rVV10 single point with band energies, 2 runs (20 atoms, 4×4×4 k-mesh): 42 s (bands at 1 k-point) and 55 s (bands at 7 k-points) on 4 vCPUs (Intel Xeon).", "Together these used 4.0 vCPU-hours."]}}